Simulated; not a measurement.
{"formula": "Fe3Pt12Cu", "space_group": "P4/mmm", "property": "electric field gradients and quadrupole couplings", "method": {"name": "r²SCAN", "program": "dft", "known_error": "These runs use the DFT code's usual PAW data, as the ground state did."}, "notes": ["The gradients are for atoms at rest. Vzz is the tensor's principal value of largest size. A coupling is the size of eQVzz/h, for the isotope's tabulated quadrupole moment Q (Stone, IAEA, INDC(NDS)-0833, 2021). A site's number counts its element's sites in the structure's order.", "Spin–orbit coupling is left out, which can move the gradients at and beside Pt. In our tests it moved some heavy elements' by next to nothing, and Bi's in Bi₂Se₃ by over half.", "The gradients are those of the magnetic state, whose order, uneven filling of the orbitals or slight distortion can give a site a gradient or an asymmetry that the structure's symmetry forbids. Where it makes a site's atoms differ, the largest is given. An NQR line leaves out the hyperfine field of that order, which would split it.", "The remaining notes are on the crystal's structure and ground state.", "r²SCAN puts the magnetic metals Cr, Fe and Co too low in energy beside many of their compounds, so one that has been made can seem unstable, most of all where that element is among its competing phases.", "r²SCAN can give a metal moments that are too large, or that the real one lacks, and can choose the wrong order."], "caution": "Some of these results are doubtful; see the notes after them.", "structure": {"cell": {"a": 3.887, "c": 15.483}, "sites": [["Fe", "1a", 0, 0, 0], ["Fe", "2g", 0, 0, 0.2545], ["Pt", "1c", 0.5, 0.5, 0], ["Pt", "1d", 0.5, 0.5, 0.5], ["Pt", "2h", 0.5, 0.5, 0.2499], ["Pt", "4i", 0, 0.5, 0.1253], ["Pt", "4i", 0, 0.5, 0.3747], ["Cu", "1b", 0, 0, 0.5]], "relaxed_in": "r²SCAN", "starting_structure": "a calculated one from the Alexandria database"}, "values": {"sites": {"Fe1": {"Vzz_1e21_V_per_m2": 0.01}, "Fe2": {"Vzz_1e21_V_per_m2": 0.44, "asymmetry": 0.0}, "Pt1": {"Vzz_1e21_V_per_m2": -6.1, "asymmetry": 0.0, "Vzz_axis": "along c"}, "Pt2": {"Vzz_1e21_V_per_m2": -3.17, "asymmetry": 0.0, "Vzz_axis": "along c"}, "Pt3": {"Vzz_1e21_V_per_m2": -6.48, "asymmetry": 0.0, "Vzz_axis": "along c"}, "Pt4": {"Vzz_1e21_V_per_m2": -6.13, "asymmetry": 0.04, "Vzz_axis": "at right angles to c"}, "Pt5": {"Vzz_1e21_V_per_m2": -5.62, "asymmetry": 0.2, "Vzz_axis": "at right angles to c"}, "Cu": {"Vzz_1e21_V_per_m2": 1.1, "asymmetry": 0.0, "isotope": "63Cu", "quadrupole_coupling_size_MHz": 5.86, "highest_NQR_line_MHz": 2.93}}}, "ground_state": {"method": "r²SCAN", "program": "dft", "energy_above_hull_meV_per_atom": 3, "magnetic_order": "ferromagnetic"}, "notes_on_the_results": {"notes": ["At Pt2, a coarser mesh of k-points changes the gradient by 6%.", "By Löwdin's projections in the DFT code, Pt1's d orbitals hold 9.00 electrons, and dxy + dx²−y² − (dxz + dyz)/2 − dz² is +0.06, with z along the axis of Vzz; Pt3's d orbitals hold 9.00 electrons, and dxy + dx²−y² − (dxz + dyz)/2 − dz² is +0.06, with z along the axis of Vzz; Pt4's d orbitals hold 9.00 electrons, and dxy + dx²−y² − (dxz + dyz)/2 − dz² is +0.07, with z along the axis of Vzz. These counts move charge from anions to cations, so they compare only between sites with like neighbours, and to about 0.03 electron. A positive imbalance makes Vzz more positive, but uneven p orbitals, which aren't counted, often outweigh it.", "The gradient at Pt1, Pt2, Pt3, Pt4 and Pt5 is what is left of large parts that cancel.", "At Fe1, Fe2 and Cu, a coarser mesh of k-points may change the gradient by up to a quarter, or by 0.04 × 10²¹ V/m² where it is small.", "We haven't compared a gradient at Pt1, Pt2, Pt3, Pt4 and Pt5 with measurement, so the known error doesn't cover it.", "At Fe1 the asymmetry comes out as 0.00. Only Vzz is given as a value, and it shows only that the gradient is near zero, since in a metal so small a one may be mostly the k-mesh's noise."]}, "run_times": {"this_property": ["r²SCAN single point with electric field gradients (16 atoms, 768 k-points, spin-polarised): 2.5 min on 16 vCPUs (Intel Xeon).", "r²SCAN single point with electric field gradients on a coarser k-mesh as a check (16 atoms, 392 k-points, spin-polarised): 2.0 min on 4 vCPUs (Intel Xeon).", "r²SCAN single point (16 atoms, 1,152 k-points, spin-polarised): 4.3 min on 16 vCPUs (Intel Xeon).", "Together these used 1.9 vCPU-hours."]}}